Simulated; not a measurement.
{"property": "formation energy and charge levels of a defect in a 2D semiconductor or insulator", "host": "monolayer SnS₂ (1T)", "formula": "SnS2", "defect": "W on a site of S", "symbol": "W_S", "series": ["Atoms on a site of S, in monolayer SnS₂, with what is put in changing", "Monolayers with W on the site of an anion, with the host changing"], "method": "Plane-wave PAW DFT in our DFT code, on a free-standing monolayer that repeats only in its plane, with no symmetry and no vibrations. r²SCAN+rVV10 made 108 rough relaxations in a cell of 36 sites at one k-point, from different sites, remade bonds, random moves and net spins, and from the lowest neutral shapes among 120 relaxations in a learned potential. The search had no starts from the learned potential PET-MAD. In 3,051 other cases its starts gave a neutral form over 0.1 eV (4% of a typical gap) below the other first starts' in 1.0%, and such a form of another defect in 2.4%. That test covered only neutral states. r²SCAN+rVV10 relaxed the lowest few at each charge in the main cell of 108 sites at Γ, and HSE06, which has no dispersion here, relaxed the lowest few of those, and each charge's shape at the next. r²SCAN+rVV10 also tried HSE06's lowest. rev-vdW-DF2 relaxed only r²SCAN+rVV10's lowest, or failing that HSE06's. Each of these three functionals has its own lattice, which is held. Forces were brought under 0.025 eV/Å. The charges from −2 to +2 were tried. The screened hybrid is a single point on HSE06's structure. It is r²SCAN with a share of exact exchange that follows the sheet's calculated screening, from 13% at short range to 100% at long range. Spin–orbit coupling is only in the values that name it, which are single points with any moment along the normal. Each listed charge's lowest state in the main cell was tested by our DFT code's search for lower electronic states. A charged cell is corrected to a lone defect by our own form of the dielectric-slab correction (after Komsa and others, Phys. Rev. X 4, 031044), with r²SCAN+rVV10's static polarisabilities and the far atoms' potentials.", "lab_check_and_known_error": "This kind missed its lab check for levels, sites and ionisation energies, and passed it for the type of doping. The levels were measured by tunnelling in Mo and W dichalcogenides on substrates, while these sheets are free, and are themselves uncertain by 0.1 to 0.35 eV. With spin–orbit shifts added, HSE06's one-electron levels missed 21 measured depths by 0.30 eV on average (14% of the gap, against a mark of 10%), mostly by being shallower, and ordered 87% of clearly different pairs rightly. Its charge transition levels missed 12 by 0.29 eV (15%), the screened hybrid's by 0.27 (14%), and both ordered only 55% rightly. HSE06 had the measured type of doping in 24 of 26 cases, and the site, shape or spin in 10 of 14, some of them measured on thicker crystals, and two hosts' ionisation energies missed by 3% on average. Before doubtful measurements were set aside those were 25 of 29, 10 of 15 and, for three hosts, 6%. No formation energy was checked against a measurement. In r²SCAN+rVV10, and mostly in Mo and W dichalcogenides, a cell about twice as large moved formation energies and levels by 0.02 eV on average (under 1% of the mean energy or gap), though a shallow carrier's can move by 0.2. In that functional VASP repeated 49 formation energies to 0.02 eV on average (0.7% of their mean size), and 99 levels to under 0.01 eV (0.3% of the gap). In 59 cases from across this kind, a search with three times the starts found an HSE06 state that was over 0.1 eV lower (4% of a typical gap) at 10 of 195 charges, by up to 0.85 eV, though at none in a Mo or W dichalcogenide.", "definitions": "A defect counts as named while its guests stay near their sites and no other atom leaves its own by most of a bond. Other defects of the same atoms, such as swaps, weren't searched in full. Charge transition levels are thermodynamic, between the lowest shapes and spins found at each charge, and include the weakly screened energy of charging a sheet in vacuum. Of the band gaps, only the screened hybrid's and G₀W₀'s have that energy too, so a level just beyond another method's edge (a negative depth) can be inside a free sheet's gap. The screened hybrid's depths can be a few tenths of an eV too large, as its gap is mostly wider than G₀W₀'s and lacks spin–orbit coupling. A substrate or a dielectric would narrow the gap, and make donors and acceptors shallower. A carrier spreads over the cell if its mean weight on the outer half of the atoms is over 60% of that on all. A charge that is only such a carrier isn't counted, and a method that doesn't hold a charge has no value for its levels. A defect that is positive at mid-gap acts as a donor, and one that is negative as an acceptor, while a neutral one may still be a deep trap. There two charges are given where a level lies within 0.1 eV, and a neutral defect's spread carrier counts as given up. The screening length is 2π times the in-plane polarisability. One-electron levels are Kohn–Sham eigenvalues above that method's valence band, aligned by the far atoms with no charge correction. They're among the ten bands on either side of the last filled one, less those that spread over the cell. Without spin or spin–orbit coupling each holds two electrons. HSE06's solid reservoirs have r²SCAN+rVV10's cells, which are scaled to its own minimum unless they hold layers, chains or molecules. In a limit that is rich in one of the host's elements, the monolayer sets the other's, and no further compound is considered. A method in which the monolayer is unstable against its elements has no such limits. Heights count from the bent sheet, and nearest atoms are in Å from the defect's middle, with z along the normal. Moments are Hirshfeld's. A small v is a vacancy.", "notes": ["In HSE06 and r²SCAN+rVV10 neutral W_S is metastable, since the same atoms are lower as another defect, which is described at the end. No barrier between them was calculated, and no other neutral value is of that form.", "W_S(+2) fits the model of its charge poorly, so its correction is less sure.", "At the charge +2 the atoms ended as another defect than HSE06's, or didn't settle, in rev-vdW-DF2, so those values are left out.", "At the charge +1 the atoms ended as another defect than HSE06's, or didn't settle, in rev-vdW-DF2, so those values are left out.", "In HSE06 the level to the charge -2 lies well inside the conduction band, and isn't listed.", "The charge +3 wasn't tried, and may be stable too."], "host_values": {"lattice_constants_Å": {"HSE06": [3.66], "r²SCAN+rVV10": [3.655], "rev-vdW-DF2": [3.683]}, "bonds_in_HSE06_Å": {"Sn–S": [2.56]}, "band_gap_eV": {"HSE06": 2.52, "screened hybrid": 3.58, "r²SCAN+rVV10": 1.95, "rev-vdW-DF2": 1.48, "r²SCAN+rVV10 with spin–orbit coupling": 1.96, "G₀W₀ from r²SCAN, on HSE06's structure": 3.38}, "valence_band_from_the_vacuum_eV": {"HSE06": -7.44, "screened hybrid": -8.03, "r²SCAN+rVV10": -7.11, "rev-vdW-DF2": -6.95, "r²SCAN+rVV10 with spin–orbit coupling": -7.11}, "static_screening_length_in_r²SCAN+rVV10_Å": 46.2, "carriers_trapped_by_the_perfect_sheet": {"about": "In the same cells and methods, the sheet with no defect was searched for a pair of holes or of electrons that traps itself, from joined atoms and broken bonds, and in HSE06 for a single carrier, from a few distortions. A positive depth means that they are lower trapped than in the band, and a negative one that the state is metastable. No barrier to trapping was calculated, and none of this was checked against a measurement.", "states": [{"carriers": "two holes", "structure_in_HSE06": "Of the host's atoms, these have drawn together: S–S from 3.66 to 2.11 Å. Of the host's atoms, these have drawn apart: S–Sn from 2.56 to 3.73 Å and S–Sn from 2.56 to 3.74 Å. The sheet bends by 0.2 Å across the cell.", "transition": "(+2/0)", "above_the_valence_band_eV": {"HSE06": 0.08, "screened hybrid": 0.51, "r²SCAN+rVV10": -0.37}}]}, "formation_energy_eV_per_formula_unit": {"HSE06": -1.36, "r²SCAN+rVV10": -1.38, "rev-vdW-DF2": -1.11}}, "formation_energy_when_neutral_eV": {"caution": "Some of these results are doubtful; see the notes after them.", "from bcc W and α-S": {"HSE06": 4.71, "r²SCAN+rVV10": 5.05, "rev-vdW-DF2": 4.3}, "on the two limits": "They are lower bounds, since a guest's own compounds with the host's elements may form first, which can raise them by several eV.", "Sn-rich, with W from bcc W": {"HSE06": 4.03, "r²SCAN+rVV10": 4.36, "rev-vdW-DF2": 3.74}, "S-rich, with W from bcc W": {"HSE06": 4.71, "r²SCAN+rVV10": 5.05, "rev-vdW-DF2": 4.3}, "notes_on_the_results": {"caution": ["At the charge 0 the same atoms were 2.7 eV lower as another defect, in HSE06, which isn't counted."]}}, "charge_with_the_Fermi_level_at_mid_gap": {"HSE06": "+1", "screened hybrid": "+1", "r²SCAN+rVV10": "+1"}, "charges_stable_within_the_gap": {"HSE06": [2, 1, 0, -1], "screened hybrid": [2, 1, 0, -1]}, "charge_transition_levels": [{"transition": "(+2/+1)", "caution": "Some of these results are doubtful; see the notes after them.", "from_the_vacuum_eV": {"HSE06": -6.81, "screened hybrid": -6.97, "r²SCAN+rVV10": -6.98, "r²SCAN+rVV10 with spin–orbit coupling": -6.97}, "above_the_valence_band_eV": {"HSE06": 0.63, "screened hybrid": 1.06, "r²SCAN+rVV10": 0.14, "r²SCAN+rVV10 with spin–orbit coupling": 0.14}, "below_the_conduction_band_eV": {"HSE06": 1.89, "screened hybrid": 2.52, "r²SCAN+rVV10": 1.82, "r²SCAN+rVV10 with spin–orbit coupling": 1.82}, "notes_on_the_results": {"caution": ["At the charge +2 the same atoms were 0.9 eV lower as another defect, in r²SCAN+rVV10, which isn't counted. At the charge +1 the same atoms were 1.6 eV lower as another defect, in HSE06, which isn't counted."]}}, {"transition": "(+1/0)", "caution": "Some of these results are doubtful; see the notes after them.", "from_the_vacuum_eV": {"HSE06": -5.74, "screened hybrid": -5.82, "r²SCAN+rVV10": -5.88, "r²SCAN+rVV10 with spin–orbit coupling": -5.89}, "above_the_valence_band_eV": {"HSE06": 1.7, "screened hybrid": 2.2, "r²SCAN+rVV10": 1.23, "r²SCAN+rVV10 with spin–orbit coupling": 1.22}, "below_the_conduction_band_eV": {"HSE06": 0.83, "screened hybrid": 1.38, "r²SCAN+rVV10": 0.72, "r²SCAN+rVV10 with spin–orbit coupling": 0.74}, "notes_on_the_results": {"caution": ["At the charge +1 the same atoms were 1.6 eV lower as another defect, in HSE06, which isn't counted. At the charge 0 the same atoms were 2.7 eV lower as another defect, in HSE06, which isn't counted."]}}, {"transition": "(0/-1)", "caution": "Some of these results are doubtful; see the notes after them.", "from_the_vacuum_eV": {"HSE06": -5.22, "screened hybrid": -5.33, "r²SCAN+rVV10": -5.28, "rev-vdW-DF2": -5.23, "r²SCAN+rVV10 with spin–orbit coupling": -5.27}, "above_the_valence_band_eV": {"HSE06": 2.22, "screened hybrid": 2.69, "r²SCAN+rVV10": 1.84, "rev-vdW-DF2": 1.71, "r²SCAN+rVV10 with spin–orbit coupling": 1.84}, "below_the_conduction_band_eV": {"HSE06": 0.3, "screened hybrid": 0.89, "r²SCAN+rVV10": 0.12, "rev-vdW-DF2": -0.23, "r²SCAN+rVV10 with spin–orbit coupling": 0.11}, "notes_on_the_results": {"caution": ["At the charge 0 the same atoms were 2.7 eV lower as another defect, in HSE06, which isn't counted. At the charge -1 the same atoms were 1.1 eV lower as another defect, in r²SCAN+rVV10's rough search, which isn't counted."]}}], "agreement_of_the_methods": "HSE06, r²SCAN+rVV10 and rev-vdW-DF2 agree on the sign of the formation energy from the elements, and span 0.75 eV, or 15% of the largest. HSE06, screened hybrid and r²SCAN+rVV10 agree on its charge at mid-gap. From the vacuum, the 3 functionals' (+2/+1) levels span 0.17 eV, or 7% of HSE06's gap. From the vacuum, the 3 functionals' (+1/0) levels span 0.14 eV, or 6% of HSE06's gap. From the vacuum, the 4 functionals' (0/-1) levels span 0.11 eV, or 4% of HSE06's gap.", "states": [{"charge": 2, "method": "HSE06", "net_spin_μB": 2, "structure": "One Sn lies 1.61 Å along the normal and 0.66 Å sideways from a site of Sn, with 4 S at 2.35, 2.37, 2.40 and 2.52 Å and 1 W at 3.10 Å. From it, that site's other neighbours are 1 S at 3.97 Å. One W lies 0.67 Å inwards and 1.22 Å sideways from a site of S, with 4 S at 2.38, 2.49 (×2) and 2.52 Å and 4 Sn at 2.73, 3.10, 3.14 and 3.40 Å. Around a taken site of Sn, S–S has closed from 3.66 to 3.11 Å. Those two sites are 2.56 Å apart. Of the host's atoms, these have drawn apart: S–Sn from 2.56 to 3.17 Å, S–Sn from 2.56 to 3.21 Å, S–Sn from 2.56 to 3.34 Å and S–Sn from 2.56 to 3.50 Å. The sheet bends by 0.4 Å across the cell.", "largest_moments_μB": ["W 1.62", "S 0.16"], "Bader_charges_e": ["Sn +1.59", "W +1.18"], "one_electron_levels_in_the_gap_eV": {"HSE06": ["0.29: up, filled, 68% on S, 18% on W, 14% on Sn", "0.33: up, filled, 68% on S, 17% on Sn, 15% on W", "0.75: up, filled, 49% on S, 43% on W, 7% on Sn", "0.85: up, filled, 48% on W, 44% on S, 8% on Sn", "0.40: down, filled, 72% on S, 21% on Sn, 8% on W", "0.61: down, filled, 61% on S, 21% on Sn, 18% on W", "2.43: down, empty, 64% on S, 34% on Sn"], "r²SCAN+rVV10 with spin–orbit coupling": ["0.23: filled", "0.30: filled", "0.35: filled", "0.50: filled", "0.74: filled", "0.94: filled", "1.82 (×2): empty"]}, "charge_correction_eV": 2.46, "nearest_atoms": ["Sn -0.58 1.03 -1.89", "W -0.01 -0.72 0.60", "S -0.38 1.74 0.52", "S 1.51 1.91 -2.48", "S -2.39 -0.50 1.30", "S -0.53 -1.33 -1.64", "S -2.87 1.69 -2.17", "Sn 2.89 0.23 -0.12", "S -0.53 -2.98 1.56", "Sn 1.63 -2.77 -0.12", "Sn -2.69 -2.81 0.43", "Sn 1.35 3.53 -0.46", "S -0.66 4.60 -1.70", "S 4.80 -0.73 1.34", "Sn -2.65 3.70 -0.54", "S 2.96 2.53 1.19", "Sn -4.30 0.38 -0.20", "S 3.18 -3.87 1.45"], "next_states_found": [{"higher_by_eV": {"HSE06": 0.14}, "net_spin_μB": 2, "structure": "One S lies 1.44 Å from the sheet's middle plane, with 1 W at 2.39 Å and 2 Sn at 2.47 and 2.67 Å. One W lies 0.26 Å beyond the sheet's outer plane of atoms, in a hollow, with 3 S at 2.26, 2.34 and 2.39 Å and 2 Sn at 2.68 and 3.26 Å. A site of S is empty, and around it Sn–Sn is 3.69 and 3.79 (×2) Å, against 3.66 Å in the perfect sheet. A site of S is empty, and around it Sn–Sn is 3.86, 3.90 and 4.06 Å, against 3.66 Å in the perfect sheet. Those two sites are 3.66 Å apart, in one plane of atoms. Of the host's atoms, these have drawn apart: S–Sn from 2.56 to 3.04 Å, S–Sn from 2.56 to 3.12 Å and S–Sn from 2.56 to 3.48 Å. The sheet bends by 0.4 Å across the cell."}]}, {"charge": 1, "method": "HSE06", "net_spin_μB": 3, "structure": "One S lies 0.07 Å outwards and 1.39 Å sideways from a site of S, with 2 Sn at 2.44 and 2.63 Å and 1 W at 2.51 Å. From it, that site's other neighbours are 1 Sn at 4.08 Å. One W lies 0.14 Å beyond the sheet's outer plane of atoms, in a hollow, with 3 S at 2.36, 2.41 and 2.51 Å and 2 Sn at 2.63 and 3.19 Å. A site of S is empty, and around it Sn–Sn is 3.68 and 3.77 (×2) Å, against 3.66 Å in the perfect sheet. Those two sites are 3.66 Å apart, in one plane of atoms. Of the host's atoms, these have drawn apart: S–Sn from 2.56 to 3.05 Å, S–Sn from 2.56 to 3.30 Å and S–Sn from 2.56 to 3.50 Å. The sheet bends by 0.4 Å across the cell.", "largest_moments_μB": ["W 2.31", "S 0.08", "S 0.08", "Sn 0.07", "S 0.06"], "Bader_charges_e": ["S -0.87", "W +1.00"], "one_electron_levels_in_the_gap_eV": {"HSE06": ["0.25: up, filled, 65% on S, 20% on W, 15% on Sn", "0.66: up, filled, 46% on W, 43% on S, 11% on Sn", "0.78: up, filled, 45% on S, 40% on W, 15% on Sn", "0.82: up, filled, 49% on W, 42% on S, 8% on Sn", "0.23: down, filled, 58% on S, 23% on W, 19% on Sn", "0.48: down, filled, 67% on S, 25% on Sn, 8% on W", "2.23: down, empty, 57% on S, 30% on Sn, 13% on W"], "r²SCAN+rVV10 with spin–orbit coupling": ["0.11: filled", "0.29: filled", "0.43: filled", "0.68: filled", "0.78: filled", "0.94: filled", "1.61: empty"]}, "charge_correction_eV": 0.65, "nearest_atoms": ["S -0.57 0.55 1.23", "W 1.66 -0.62 1.31", "Sn 0.49 -3.44 0.40", "S 2.36 1.64 1.39", "S 3.88 -1.56 1.37", "Sn -1.57 -0.50 -0.73", "Sn 0.49 2.54 -0.13", "Sn 2.16 -0.61 -1.28", "Sn -3.55 2.81 -0.39", "S -3.27 -1.43 1.15", "S 0.27 0.71 -2.16", "S -1.45 3.60 -1.44", "S 0.35 4.63 1.39", "S -3.33 4.67 1.32", "S -5.04 1.63 1.22", "S -1.54 -4.60 1.56", "S -1.42 -2.70 -1.62", "S 2.41 -4.77 1.57", "S -3.43 0.67 -1.78"], "next_states_found": [{"higher_by_eV": {"HSE06": 0.24}, "net_spin_μB": 1, "structure": "One Sn lies 1.44 Å along the normal and 0.42 Å sideways from a site of Sn, with 3 S at 2.35, 2.40 and 2.48 Å and 1 W at 2.63 Å. From it, that site's other neighbours are 2 S at 2.93 and 3.69 Å. One S lies 0.13 Å outwards and 1.04 Å sideways from a site of S, with 2 Sn at 2.51 and 2.54 Å and 1 W at 2.59 Å. From it, that site's other neighbours are 1 Sn at 3.73 Å. One W lies 0.81 Å along the normal and 0.94 Å sideways from a site of Sn, with 4 S at 2.42, 2.46, 2.55 and 2.59 Å and 4 Sn at 2.63, 2.84, 3.09 and 3.45 Å. A site of S is empty, and around it Sn–Sn is 3.27 Å, against 3.66 Å in the perfect sheet. Of the host's atoms, these have drawn apart: S–Sn from 2.56 to 3.22 Å. The sheet bends by 0.3 Å across the cell."}]}, {"charge": 0, "method": "HSE06", "net_spin_μB": 2, "structure": "One Sn lies 1.63 Å along the normal and 0.43 Å sideways from a site of Sn, with 3 S at 2.35, 2.40 and 2.47 Å and 1 W at 2.61 Å. From it, that site's other neighbours are 2 S at 3.10 and 3.83 Å. One W lies 0.65 Å along the normal and 0.82 Å sideways from a site of Sn, with 3 S at 2.39, 2.41 and 2.53 Å and 3 Sn at 2.61, 2.88 and 2.99 Å. A site of S is empty, and around it Sn–Sn is 3.42 Å, against 3.66 Å in the perfect sheet. Those two sites are 2.56 Å apart. Of the host's atoms, these have drawn apart: S–Sn from 2.56 to 3.41 Å. The sheet bends by 0.4 Å across the cell.", "largest_moments_μB": ["W 1.56", "S 0.07", "Sn 0.06"], "Bader_charges_e": ["Sn +1.32", "W +0.94"], "one_electron_levels_in_the_gap_eV": {"HSE06": ["0.23: up, filled, 69% on S, 19% on W, 12% on Sn", "0.48: up, filled, 54% on S, 30% on W, 16% on Sn", "0.61: up, filled, 66% on S, 19% on Sn, 15% on W", "0.80: up, filled, 46% on S, 43% on W, 12% on Sn", "0.95: up, filled, 45% on S, 39% on W, 16% on Sn", "0.06: down, filled, 91% on S, 8% on Sn", "0.46: down, filled, 67% on S, 18% on Sn, 15% on W", "0.75: down, filled, 66% on S, 24% on Sn, 11% on W", "0.83: down, filled, 51% on S, 27% on W, 23% on Sn", "2.37: down, empty, 56% on S, 31% on Sn, 12% on W"], "r²SCAN+rVV10 with spin–orbit coupling": ["0.06: filled", "0.21: filled", "0.39: filled", "0.46: filled", "0.59: filled", "0.66: filled", "0.70: filled", "0.83: filled", "0.99: filled", "1.77: empty"]}, "nearest_atoms": ["Sn -0.76 0.82 -1.88", "W -0.24 -0.17 0.47", "S -0.62 2.17 0.90", "S -2.46 -0.63 1.22", "Sn 1.12 -2.71 0.38", "S 1.12 2.04 -2.59", "S -3.00 1.67 -2.05", "Sn 2.67 0.30 -0.10", "S -0.74 -1.62 -1.54", "S 4.55 -0.61 1.43", "Sn 1.09 3.60 -0.47", "Sn -4.46 0.37 -0.19", "Sn -2.67 -2.85 0.00", "Sn -2.64 3.59 -0.25", "S 2.91 -1.94 -1.45", "S 2.93 -3.86 1.69", "S 2.77 2.70 1.18", "S -1.01 -3.90 1.57", "S -0.89 4.73 -1.66"], "next_states_found": [{"higher_by_eV": {"HSE06": 0.29}, "net_spin_μB": 2, "structure": "One Sn lies 1.18 Å along the normal and 0.18 Å sideways from a site of Sn, with 3 S at 2.42 (×2) and 2.47 Å and 1 W at 2.65 Å. From it, that site's other neighbours are 2 S at 3.17 and 3.35 Å. One W lies 0.07 Å inwards and 1.33 Å sideways from a site of S, with 2 S at 2.28 and 2.34 Å and 3 Sn at 2.65, 3.01 and 3.06 Å. Those two sites are 2.56 Å apart. Of the host's atoms, these have drawn apart: S–Sn from 2.56 to 3.07 Å. The sheet bends by 0.3 Å across the cell."}, {"higher_by_eV": {"HSE06": 0.51}, "net_spin_μB": 4, "structure": "One Sn lies 1.22 Å along the normal and 0.13 Å sideways from a site of Sn, with 3 S at 2.41 and 2.46 (×2) Å and 1 W at 2.61 Å. From it, that site's other neighbours are 2 S at 3.36 and 3.38 Å. One W lies 1.32 Å from the sheet's middle plane, with 2 S at 2.36 and 2.38 Å and 3 Sn at 2.61, 3.01 and 3.39 Å. A site of S is empty, and around it Sn–Sn is 3.58 Å, against 3.66 Å in the perfect sheet. Those two sites are 2.56 Å apart. Of the host's atoms, these have drawn apart: S–Sn from 2.56 to 3.10 Å. The sheet bends by 0.2 Å across the cell."}]}, {"charge": -1, "method": "HSE06", "net_spin_μB": 3, "structure": "One Sn lies 1.26 Å along the normal and 0.16 Å sideways from a site of Sn, with 3 S at 2.42 (×2) and 2.48 Å and 1 W at 2.62 Å. From it, that site's other neighbours are 2 S at 3.37 Å. One W lies 0.19 Å inwards and 1.33 Å sideways from a site of S, with 2 S at 2.40 Å and 3 Sn at 2.62 and 2.98 (×2) Å. Those two sites are 2.56 Å apart. Of the host's atoms, these have drawn apart: S–Sn from 2.56 to 3.13 Å (×2). The sheet bends by 0.3 Å across the cell.", "largest_moments_μB": ["W 2.39", "S 0.08", "S 0.08"], "Bader_charges_e": ["Sn +1.26", "W +0.78"], "one_electron_levels_in_the_gap_eV": {"HSE06": ["0.02: up, filled, 67% on S, 21% on W, 12% on Sn", "0.13 (×2): up, filled, 88% on S, 8% on Sn", "0.39: up, filled, 69% on S, 15% on Sn, 15% on W", "0.66: up, filled, 58% on S, 27% on W, 15% on Sn", "0.75: up, filled, 55% on W, 36% on S, 9% on Sn", "1.10 (×2): up, filled, 45% on S, 40% on W, 15% on Sn", "0.12 (×2): down, filled, 92% on S, 8% on Sn", "0.51: down, filled, 56% on S, 24% on W, 20% on Sn", "0.60: down, filled, 66% on S, 22% on Sn, 12% on W", "0.96: down, filled, 65% on S, 26% on Sn, 9% on W"], "r²SCAN+rVV10 with spin–orbit coupling": ["0.02: filled", "0.13 (×3): filled", "0.14: filled", "0.32: filled", "0.39: filled", "0.51: filled", "0.69: filled", "0.80: filled", "0.89: filled", "1.11: filled", "1.17: filled"]}, "charge_correction_eV": 0.57, "nearest_atoms": ["Sn 0.52 0.30 -1.44", "W -0.02 -0.01 1.10", "Sn -1.12 -2.63 0.20", "Sn -2.84 0.34 0.20", "S 2.26 -0.75 1.25", "S 0.48 2.33 1.25", "S -1.30 1.73 -2.15", "S 0.85 -1.99 -2.15", "S 2.65 1.53 -1.82", "S -3.06 -1.77 -1.38", "Sn 2.42 3.50 -0.14", "Sn 4.24 0.34 -0.13", "S -2.98 -3.83 1.60", "S -4.80 -0.66 1.60", "Sn 2.43 -2.83 -0.28", "Sn -1.24 3.52 -0.28", "S 0.89 -3.96 1.41", "S -2.98 2.75 1.40"], "next_states_found": [{"higher_by_eV": {"HSE06": 0.24}, "net_spin_μB": 1, "structure": "One Sn lies 1.72 Å along the normal and 0.46 Å sideways from a site of Sn, with 3 S at 2.35, 2.41 and 2.46 Å and 1 W at 2.60 Å. From it, that site's other neighbours are 2 S at 3.11 and 3.80 Å. One S lies 0.98 Å outwards and 0.64 Å sideways from a site of S, with 2 Sn at 2.35 and 2.65 Å. From it, that site's other neighbours are 1 Sn at 3.44 Å. One W lies 0.60 Å along the normal and 0.75 Å sideways from a site of Sn, with 3 S at 2.31, 2.37 and 2.52 Å and 3 Sn at 2.60, 2.91 and 2.97 Å. A site of S is empty, and around it Sn–Sn is 3.41 Å, against 3.66 Å in the perfect sheet. The sheet bends by 0.4 Å across the cell."}]}], "lowest_neutral_shapes_of_the_search": [{"method": "r²SCAN+rVV10, roughly, in the small cell", "above_the_lowest_eV": 0.0, "net_spin_μB": 2, "structure": "One Sn lies 1.60 Å along the normal and 0.44 Å sideways from a site of Sn, with 3 S at 2.36, 2.40 and 2.49 Å and 1 W at 2.61 Å. From it, that site's other neighbours are 2 S at 3.14 and 3.85 Å. One W lies 0.70 Å along the normal and 0.80 Å sideways from a site of Sn, with 3 S at 2.37, 2.40 and 2.55 Å and 3 Sn at 2.61, 2.89 and 2.99 Å. A site of S is empty, and around it Sn–Sn is 3.38 Å, against 3.66 Å in the perfect sheet. Those two sites are 2.58 Å apart. Of the host's atoms, these have drawn apart: S–Sn from 2.57 to 3.25 Å. The sheet bends by 0.2 Å across the cell."}, {"method": "r²SCAN+rVV10, roughly, in the small cell", "above_the_lowest_eV": 0.17, "net_spin_μB": 2, "structure": "One Sn lies 1.14 Å along the normal and 0.16 Å sideways from a site of Sn, with 3 S at 2.44 (×2) and 2.46 Å and 1 W at 2.64 Å. From it, that site's other neighbours are 2 S at 3.18 and 3.36 Å. One W lies 0.06 Å inwards and 1.33 Å sideways from a site of S, with 2 S at 2.29 and 2.33 Å and 3 Sn at 2.64, 3.02 and 3.06 Å. Those two sites are 2.58 Å apart."}, {"method": "r²SCAN+rVV10, roughly, in the small cell", "above_the_lowest_eV": 0.29, "net_spin_μB": 2, "structure": "One Sn lies 1.20 Å along the normal and 0.12 Å sideways from a site of Sn, with 3 S at 2.44 and 2.46 (×2) Å and 1 W at 2.62 Å. From it, that site's other neighbours are 2 S at 3.18 and 3.45 Å. One W lies 0.19 Å inwards and 1.29 Å sideways from a site of S, with 3 S at 2.43, 2.48 and 2.67 Å and 4 Sn at 2.62, 2.87, 3.09 and 3.52 Å. Those two sites are 2.57 Å apart. Of the host's atoms, these have drawn apart: S–Sn from 2.57 to 3.54 Å. The sheet bends by 0.2 Å across the cell."}, {"method": "r²SCAN+rVV10, roughly, in the small cell", "above_the_lowest_eV": 0.32, "net_spin_μB": 2, "structure": "One W lies 0.78 Å from the sheet's middle plane, in a hollow, with 3 S at 2.38, 2.51 and 2.54 Å and 4 Sn at 2.60 (×2), 3.09 and 3.24 Å. A site of S is empty, and around it Sn–Sn is 3.33 (×2) and 4.47 Å, against 3.66 Å in the perfect sheet. Of the host's atoms, these have drawn apart: S–Sn from 2.57 to 3.21 Å and S–Sn from 2.57 to 3.22 Å."}], "the_same_neutral_atoms_as_another_defect": {"lower_by_eV": {"HSE06": 2.66, "r²SCAN+rVV10": 2.72}, "method": "HSE06", "net_spin_μB": 0, "structure": "One S lies 1.08 Å outwards and 0.43 Å sideways from a site of S, with 1 W at 2.14 Å. From it, that site's other neighbours are 3 Sn at 3.28 and 3.36 (×2) Å. One W lies 1.38 Å from the sheet's middle plane, in line with a site of S on the sheet's far side along the normal, with 3 S at 2.14 and 2.28 (×2) Å and 3 Sn at 2.78 (×2) and 2.83 Å. A site of S is empty, and around it Sn–Sn is 3.87 and 3.99 (×2) Å, against 3.66 Å in the perfect sheet. Those two sites are 3.59 Å apart. Of the host's atoms, these have drawn apart: S–Sn from 2.56 to 3.14 Å (×2) and S–Sn from 2.56 to 3.15 Å (×2). The sheet bends by 0.2 Å across the cell."}, "run_times": ["r²SCAN+rVV10 single point in our DFT code (36 atoms): 12 s on 4 vCPUs (AMD EPYC).", "r²SCAN+rVV10 rough relaxations of the search, up to eight in turn, in our DFT code, 25 runs (36 atoms): 80 to 1,490 s each on 4 vCPUs (AMD EPYC 9755).", "relaxations with a learned potential, and not DFT (36 atoms): 7 s on one shared H100.", "r²SCAN+rVV10 single point in our DFT code, 7 runs (108 atoms): 27 to 140 s each on 16 vCPUs (AMD EPYC, AMD EPYC 9755).", "r²SCAN+rVV10 relaxation in our DFT code, 15 runs (108 atoms): 156 to 647 s each on 16 vCPUs (AMD EPYC 9755, Intel Xeon 6975P-C, Intel Xeon Platinum 8375C).", "HSE06 single point in our DFT code (108 atoms): 14 s on one H100.", "HSE06 relaxation in our DFT code, 17 runs (108 atoms): 16 to 54 s each on one H100.", "r²SCAN+rVV10 search for a lower electronic state in our DFT code, 6 runs (108 atoms): 272 to 403 s each on 16 vCPUs (AMD EPYC 9755, Intel Xeon Platinum 8488C).", "HSE06 search for a lower electronic state in our DFT code, 6 runs (108 atoms): 28 to 42 s each on one H100.", "screened hybrid single point in our DFT code (108 atoms): 26 s on one H200.", "screened hybrid single point with a search for a lower electronic state in our DFT code, 5 runs (108 atoms): 73 to 93 s each on one H100.", "rev-vdW-DF2 single point in our DFT code (108 atoms): 23 s on 16 vCPUs (AMD EPYC).", "rev-vdW-DF2 relaxation with a search for a lower electronic state in our DFT code, 5 runs (108 atoms): 273 to 652 s each on 16 vCPUs (AMD EPYC 9755).", "r²SCAN+rVV10 spin–orbit single point in our DFT code (108 atoms): 13 s on one H200.", "r²SCAN+rVV10 spin–orbit single point with a search for a lower electronic state in our DFT code, 5 runs (108 atoms): 25 to 40 s each on one H100."]}